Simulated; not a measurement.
{"formula": "MgGa2SnAs4", "space_group": "I-42m", "property": "point defect", "of": {"defect": "Si on Ga's site"}, "method": {"name": "HSE06 supercell at one k-point, with the atoms held where r²SCAN+rVV10 left them after a search in PBEsol, and corrected for its size", "program": "VASP 6.6.1, with our DFT code for the band gap and the permittivities, and pydefect 0.10.1 for the correction", "known_error": "Twenty donors' levels were 0.13 eV from measured ones on average, but the eight deeper than 0.1 eV were 0.3 off and the worst 1.2."}, "notes": ["Charges from +1 to −1 were calculated, in a supercell of 48 atoms whose images lie 10.9 Å apart. There, at one mean-value k-point, away from Γ, VASP relaxed twelve defect structures with PBEsol, and then, with r²SCAN+rVV10, the best at each charge that the defect held. A relaxation stops, often at its first step in the second functional, once it is predicted to gain under 4 meV more in the first or 8 meV in the second, and that gain is counted. One that runs out of steps may have up to 50 meV left. The size correction (after Kumagai and Oba) uses a static permittivity of 13.2 to 13.4 by axis.", "Only the nearest neighbours are listed, so longer bonds may be left out.", "A shallow level's depth isn't the hybrid's own, since the model takes its mass and permittivity from the study in r²SCAN.", "The remaining notes are on the crystal's structure and ground state.", "With spin–orbit coupling a gap in r²SCAN+rVV10 is usually too narrow, so it needn't be nearer the real one than the gap without."], "caution": "The crystal's structure or ground state is in some doubt; see the notes after the results.", "values": {"host_band_gap_eV": 1.17, "stable_charges": [1, 0], "transition_levels": [{"charges": "+1/0", "above_valence_band_eV": 1.17, "below_conduction_band_eV": 0.0, "kind": "shallow donor"}]}, "structure": {"cell": {"a": 5.819, "c": 11.735}, "sites": [["Mg", "2a", 0, 0, 0], ["Ga", "4d", 0, 0.5, 0.25], ["Sn", "2b", 0, 0, 0.5], ["As", "8i", 0.2471, 0.2471, 0.1333]], "relaxed_in": "r²SCAN+rVV10", "starting_structure": "a calculated one from the Alexandria database"}, "ground_state": {"method": "r²SCAN+rVV10", "program": "our DFT code", "energy_above_hull_meV_per_atom": 24, "magnetic_order": "none"}, "notes_on_the_results": {"notes": ["VASP then ran HSE06 on two of the defect's structures and on the perfect cell, with the atoms held. Those are the states that were stable in r²SCAN or might become so, and the hybrid hasn't tested any other charge. The valence-band top is the perfect cell's highest level, moved by r²SCAN's step from its k-point to the true top, and the gap of 1.2 eV is HSE06's by our DFT code. These values leave out spin–orbit coupling, which narrows the ground state's gap by 0.10 eV.", "As the Fermi level rises through the gap, the defect's charge goes from +1 to 0. (+1/0) is shallow: no deeper state of its electron was found, and a hydrogen-like model with a calculated band mass of 0.086 free-electron masses binds it by under 0.01 eV. No negative state was found to be stable in the gap.", "Counting from the valence-band top, the study from r²SCAN+rVV10's energies, in the same gap, has (+1/0) shallow, under 0.01 eV from the conduction-band bottom by a hydrogen-like model.", "At a charge of +1, it has 4 As at 2.40 Å, where Ga had 4 As at 2.47 Å.", "The remaining notes are on the crystal's structure and ground state.", "At its size, the gap in r²SCAN+rVV10 is typically 20 to 40% too narrow, by our tests, and can be under half the real one."]}, "run_times": {"this_property": ["Our DFT code, r²SCAN single point, 2 runs (8 atoms): 5 s (75 k-points) and 13 s (200 k-points) on 4 vCPUs (Intel Xeon).", "Our DFT code, r²SCAN single point with band energies, 3 runs (8 atoms): from 6 s (5×5×5 k-mesh, bands at 4 k-points) to 12 s (147 k-points, bands at 70 k-points) on 4 vCPUs, summing to 28 s.", "Our DFT code, HSE06 single point with band energies (8 atoms, 75 k-points, bands at 1 k-point): 58 s on 16 vCPUs (Intel Xeon).", "Our DFT code, r²SCAN DFPT Γ-point phonons, permittivity and Born charges with their ground state (8 atoms, 147 k-points, further k-points of its own for the field's response): 62 s on 16 vCPUs (AMD EPYC).", "pydefect, finite-size charge corrections, 12 runs: 2 to 3 s each on 4 vCPUs (Intel Xeon), summing to 25 s.", "Its runs, timed or not, include those on the perfect crystal, and the semilocal search for the defect's structures."]}}